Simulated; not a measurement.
{"step": "Mo(N(CH3)2)3(NH2)* → Mo(N(CH3)2)2(NH2)* + N(CH3)2*", "face": "β-Mo₂N(001)", "about": "Part of a network of reactions for the thermal atomic layer deposition of Mo2N on itself. The slab was cut from the crystal at rev-vdW-DF2's lattice (a = 4.244, c = 7.987 Å), and is 10.3 Å thick, with its lowest 67% of atoms held and Mo and N outermost. In rev-vdW-DF2 it had the lowest surface energy of 12 endings with the film's own formula, of 8 low-index faces that aren't polar, each in its smallest cell. In rev-vdW-DF2's tests of this slab with Cl, CO and an adatom, a finer k-mesh than the energies' moved an energy of adsorption by up to 0.03 eV (1.3%), a wider cell (where the site was the same) by 0.01 eV (0.4%), and more held layers by 0.01 eV (0.6%), where the percentages are of those energies' mean size. In rev-vdW-DF2 3.5% of the bulk crystal's phonon modes are imaginary, down to 125i cm⁻¹, so it may distort, though this slab didn't. By that functional's static energies this ending would take up more N wherever the film is stable, so a lone fragment here binds to a face that would probably be partly covered. Vibrations are taken on a rigid slab, so by the reduced mass the stretch of a bond to one of its N, other than H's, can be a quarter or more too low. The film is taken to be this form of the crystal, though it may grow in another, or be amorphous.", "method": "Plane-wave PAW DFT in our DFT code. rev-vdW-DF2 made the structures and vibrations, from starts that learned potentials proposed, and r²SCAN+rVV10, optB88-vdW and RPBE are single points on those structures. optB88-vdW is close kin to rev-vdW-DF2, so their agreement shows little, and RPBE has no dispersion, so it binds large fragments too weakly. A star marks what is adsorbed. Each fragment is alone in its cell on a clean face, where a film that grows is crowded and rough. Energies are electronic, with no zero-point energy unless they say so. The slab is Mo108N54, with its lowest 108 atoms held, in a cell of 1.62 nm² by 30 Å, with a dipole correction. Its k-mesh is 2×2 shifted for structures and 2×2 shifted for energies, which are extrapolated from a Gaussian smearing of 0.2 eV. Each energy had a search for lower electronic states. rev-vdW-DF2's also tested for a magnet, and the other methods have spin only where it found one. Wavenumbers are with the slab held still, so by the reduced mass the stretch of a bond to one of its atoms is too low, by up to about half where that atom is much the lighter. Reactants and products are each at their lowest found, and apart, from runs that aren't among those timed here. Atoms count as bonded within 1.22 times the sum of their covalent radii plus 0.1 Å, and hollows of different stacking aren't told apart.", "search": "The learned potential PET-MAD began 18 scans and 40 guesses with the bonds half made, and refined the lowest, which it also tried at 24 other places. Another learned potential climbed from 32 copies of the lowest tops. DFT tried 2 of the lowest paths, and a lower one may exist. Moves between sites and conformers are taken to be faster than the step. One calculator jumped between all these structures, which is the likely cause of any warning on its trajectory's energy.", "known_errors": ["Against 15 barriers of small molecules on Ru, Rh, Ir and NiAl, derived from measurements (three are those of functionals that match molecular beams, one of them RPBE), the mean absolute error was 0.41 eV (46% of the mean size) in rev-vdW-DF2, 0.50 (55%) in r²SCAN+rVV10, 0.35 (39%) in optB88-vdW and 0.16 (18%) in RPBE. On average rev-vdW-DF2 put the 7 from the gas 0.56 eV (77%) too low, the 5 splittings on the surface 0.29 eV (31%) too low and the 3 recombinations 0.28 eV (22%) too high. In rev-vdW-DF2, 29 differences between them of over 0.2 eV (0.87 on average) were 58% off, and 86% had the right sign. So rev-vdW-DF2 missed our pass mark (0.2 eV and 25%, with differences under 50% off and 85% right in sign). RPBE met it. Trends between faces are barely tested. No measured case had a halogen, a precursor or a large ligand, or was on Mo or a silicide.", "In all 26 whole reactions that were checked against tabulated enthalpies (of metal halides, carbonyls and RuO₄), all four methods put the way from the gaseous precursor to the film too far uphill, by a mean 1.6 to 1.9 eV a molecule (47% to 57% of the mean size). Their spread doesn't show this error, and how it's shared among the steps is unknown.", "A random 162 steps were searched again on PET-MAD alone, about three times as hard and from another seed. In rev-vdW-DF2 its top was over 0.1 eV lower (about 14% of a typical barrier) in 24, and that much higher in 11. Only 10 of the lower ones were converged saddles that lead to the products, and those were at most 0.5 eV lower.", "As a test of the program alone, VASP made r²SCAN+rVV10 single points on the same structures for 1099 steps of smaller fragments without spin. Its barriers differed from our DFT code's by a mean 0.004 eV (0.6% of their mean size), and by at most 0.03."], "outcome": "The top is a saddle that was converged on DFT's forces, with a negative curvature along its mode. DFT relaxations from its two sides gave the structures before and after it. Those could stop at 0.05 eV/Å, so either may be a shelf and no true minimum.", "top_above_the_reactants_eV": {"rev-vdW-DF2": 0.67, "r²SCAN+rVV10": 0.55, "optB88-vdW": 0.68, "RPBE": 0.95, "range": "0.40 eV, 56% of their mean size (0.13 eV without RPBE)"}, "reaction_energy_eV": {"rev-vdW-DF2": -0.12, "r²SCAN+rVV10": -0.1, "optB88-vdW": -0.14, "RPBE": -0.52, "range": "0.42 eV, 191% of their mean size (0.04 eV without RPBE)", "signs": "agree"}, "rates": {"about": "By transition-state theory, at kT/h over the highest in free energy of the top and the two sides, with no tunnelling, diffusion or count of equivalent paths. Where two fragments meet, a constant is per site, and is to be multiplied by both coverages. The adsorbate's atoms vibrate harmonically on a rigid slab, with imaginary modes and those under 50 cm⁻¹ raised to that, which understates the entropy of what is loosely bound.", "°C": [200, 300, 400], "forward": {"rev-vdW-DF2_zero_point_change_to_the_top_eV": -0.03, "rev-vdW-DF2_prefactor_over_the_top_at_300_°C_per_s": "6.7e+11", "log10_rate_constant_per_s": {"rev-vdW-DF2": [5.0, 6.2, 7.0], "r²SCAN+rVV10": [6.3, 7.2, 7.9], "optB88-vdW": [4.8, 6.0, 6.9], "RPBE": [2.0, 3.7, 4.9], "range": [4.3, 3.5, 3.0], "range_without_RPBE": [1.5, 1.2, 1.0]}}, "backward": {"rev-vdW-DF2_zero_point_change_to_the_top_eV": 0.02, "rev-vdW-DF2_prefactor_over_the_top_at_300_°C_per_s": "5.1e+10", "log10_rate_constant_per_s": {"rev-vdW-DF2": [2.2, 3.6, 4.6], "r²SCAN+rVV10": [3.6, 4.8, 5.6], "optB88-vdW": [1.8, 3.3, 4.3], "RPBE": [-5.2, -2.4, -0.5], "range": [8.8, 7.2, 6.1], "range_without_RPBE": [1.8, 1.5, 1.3]}}}, "in_rev-vdW-DF2": {"apart": {"Mo(N(CH3)2)3(NH2)*": "Mo to 4 Mo; N to 1 Mo (×3)", "Mo(N(CH3)2)2(NH2)*": "Mo to 4 Mo; N to 1 Mo (×2)", "N(CH3)2*": "N to 2 Mo"}, "along_the_path": {"before": {"eV_against_the_top_on_the_structures_mesh": -0.14, "parting_Mo1–N24_Å": 2.36, "bonded": "Mo to 4 Mo; N to 1 Mo (×4); H to 1 Mo"}, "top": {"eV_against_the_top_on_the_structures_mesh": 0.0, "parting_Mo1–N24_Å": 2.94, "bonded": "Mo to 4 Mo; N to 1 Mo (×4)"}, "after": {"eV_against_the_top_on_the_structures_mesh": -0.03, "parting_Mo1–N24_Å": 3.39, "bonded": "Mo to 4 Mo; N to 1 Mo (×4)"}}, "at_the_top": {"bonds_to_the_slab_Å": {"Mo1–Mo(s)": [2.48, 2.73, 2.9, 3.17], "N6–Mo(s)": [2.22], "N15–Mo(s)": [2.2], "N24–Mo(s)": [2.15], "N29–Mo(s)": [2.17]}, "own_bonds_Å": {"Mo1–N6": 2.21, "C2–N6": 1.47, "N6–C7": 1.47, "Mo1–N15": 2.14, "C11–N15": 1.47, "N15–C16": 1.47, "C20–N24": 1.45, "N24–C25": 1.47, "Mo1–N29": 2.11}, "bader_charge_e": -1.08, "bader_charges_e": {"Mo1": 1.02, "C2": 0.29, "N6": -1.09, "C7": 0.3, "C11": 0.3, "N15": -1.06, "C16": 0.3, "C20": 0.33, "N24": -1.05, "C25": 0.27, "N29": -1.18}, "work_function_eV": {"clean": 4.16, "with_it": 3.29}, "d_band_centre_of_the_bonded_atoms_when_clean_eV": -0.31, "largest_move_of_a_slab_atom_Å": 0.29, "wavenumbers_cm-1": "32i 73 90 106 110 139 145 153 167 185 192 202 217 246 252 256 271 283 285 298 325 334 350 363 372 384 418 446 468 502 515 531 546 612 656 705 892 893 898 989 991 1001 1042 1054 1062 1070 1079 1086 1094 1101 1112 1164 1174 1181 1343 1352 1359 1373 1385 1392 1402 1408 1414 1415 1424 1428 1430 1435 1437 1451 1475 1482 1532 2580 2737 2796 2809 2834 2848 2857 2874 2878 2889 2891 2894 2903 2912 3054 3062 3071 3092 3361 3430", "structure_Å": "Mo1 0.00 0.00 1.72; C2 1.23 -2.39 2.95; H3 1.86 -1.49 2.97; H4 1.85 -3.26 2.65; H5 0.85 -2.57 3.97; N6 0.10 -2.19 2.02; C7 -0.83 -3.27 2.37; H8 -1.75 -3.30 1.74; H9 -0.31 -4.25 2.29; H10 -1.20 -3.17 3.41; C11 -2.64 1.49 2.68; H12 -2.52 1.50 3.79; H13 -2.19 2.39 2.26; H14 -3.73 1.54 2.47; N15 -2.09 0.25 2.12; C16 -2.89 -0.84 2.71; H17 -3.97 -0.62 2.57; H18 -2.67 -1.80 2.25; H19 -2.70 -0.92 3.80; C20 3.42 1.39 2.48; H21 4.47 1.63 2.11; H22 2.83 2.28 2.24; H23 3.52 1.31 3.58; N24 2.93 0.17 1.88; C25 3.89 -0.85 2.32; H26 4.92 -0.58 1.98; H27 3.94 -0.93 3.42; H28 3.64 -1.87 1.96; N29 0.30 2.07 2.00; H30 1.17 2.38 2.42; H31 -0.44 2.64 2.42; Mo(s) 2.49 0.14 -0.23; Mo(s) -1.73 0.13 -0.06; Mo(s) 0.33 2.16 -0.17; Mo(s) 0.36 -1.94 -0.17"}}, "notes": ["Whatever has over nine atoms other than H is in a wider cell than the rest. Each energy is taken against its own cell's clean slab."], "run_times": ["a search for a fragment's poses with the learned potential PET-MAD (193 atoms): 1,747 s on 16 vCPUs (Intel Xeon).", "a search for a step's saddles with the learned potential PET-MAD (193 atoms): 2,553 s on 16 vCPUs (AMD EPYC).", "rev-vdW-DF2 search for a saddle and its ends in our DFT code, with the learned potential PET-MAD choosing the steps, 2 runs (193 atoms): 2,293 to 9,548 s each on 16 vCPUs (AMD EPYC, Intel Xeon).", "rev-vdW-DF2 relaxation of a slab in our DFT code (162 atoms): 446 s on 16 vCPUs (Intel Xeon).", "rev-vdW-DF2 single point on a slab in our DFT code, with a search for lower electronic states, 2 runs (162 atoms): 199 to 755 s each on 16 vCPUs (AMD EPYC, Intel Xeon).", "r²SCAN+rVV10 single point on a slab in our DFT code, with a search for lower electronic states, 2 runs (162 to 193 atoms): 519 to 743 s each on 16 vCPUs (Intel Xeon).", "optB88-vdW single point on a slab in our DFT code, with a search for lower electronic states, 2 runs (162 to 193 atoms): 121 to 131 s each on 16 vCPUs (AMD EPYC).", "RPBE single point on a slab in our DFT code, with a search for lower electronic states, 2 runs (162 to 193 atoms): 101 to 162 s each on 16 vCPUs (AMD EPYC, Intel Xeon).", "searches for saddles and their ends with a learned potential, and not DFT (193 atoms): 34 s on one shared H100.", "a run of our DFT code that needed more memory, 7 runs (193 atoms): 876 to 3,070 s each on 16 vCPUs (AMD EPYC, Intel Xeon).", "rev-vdW-DF2 single point on a slab in our DFT code, with a search for lower electronic states (193 atoms): 662 s on 32 vCPUs (AMD EPYC).", "rev-vdW-DF2 force constants of an adsorbate by finite differences in our DFT code, 6 runs (193 atoms): 1,513 to 5,834 s each on 32 vCPUs (AMD EPYC, Intel Xeon)."]}